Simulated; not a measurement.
{"material": "amorphous Si₄₃B₃₁Al₂₀Y₆ oxynitride with 45% N", "family": "silicate glasses and oxynitrides", "design": {"base": "Si", "second": "Al", "second_percent": 20, "third": "Y", "third_percent": 6, "fourth": "B", "fourth_percent": 31, "nitrogen": 45}, "nominal_atomic_percent": {"Al": 8.33, "B": 12.92, "N": 26.25, "O": 32.08, "Si": 17.92, "Y": 2.5}, "method": "One cell of this glass, which learned potentials quenched from the melt and DFT then relaxed. One cell's values scatter about the glass's. Springs kept the hot anions from pairing. So fast a quench leaves more disorder than a real glass has, and the composition may really crystallise or unmix. VASP then calculated the cells in r²SCAN+rVV10 at one k-point, without spin. A cell counts as relaxed if no force is over 0.15 eV/Å. A learned potential proposes how the ions follow a strain or a field, and directions in which it slides are pinned. That can leave one cell's modulus a fifth too high. The moduli are Voigt's averages, an upper bound. Neighbours are counted within 1.32 times the cation's usual distance to its three nearest anions, and their means are over the cations. The mean bond length averages each kind of bond's median. The formation energy is from the elements' crystals and molecules, whose runs had their own cutoff and k-meshes, with no correction. The electrons' responses are plain r²SCAN's. The spectrum is of independent electrons on a finer mesh, with the empty bands raised by HSE06's shift. Tauc's line is fitted where α is 30,000 to 200,000 per cm, and no gap is given where it ends well below the cells' lowest transitions. The index is at 633 nm, from ε∞ in a finite field, with that spectrum's dispersion.", "check_against_measurements": {"summary": "Against measurements on dense films and bulk glasses of oxides and oxynitrides, this method's mean error, and its root-mean-square error in a change, were: density 1% low and 5% (45 cases); Young's modulus 18% low and 21% (29 cases); index 1% high and 3% (34 cases); dielectric constant κ 3% low and 37% (76 cases); Tauc gap 13% low and 23% (31 cases, and 1 with no value). Over amorphous materials of all sorts, they were 1% high and 2% for 50 bond lengths, and 1% high and 13% for 53 coordination numbers. No formation energy or thermal conductivity was compared.", "properties": {"density": {"bar": "met", "least_change_taken_as_resolved": "12%"}, "Young's modulus": {"bar": "missed, with an error in a change of 21% (23% among films), against a bar of 11% and 64% for predicting no change", "least_change_taken_as_resolved": "26%"}, "refractive index": {"bar": "missed, with an error in a change of 4.1% among films, against a bar of 3.5% and 19% for predicting no change", "least_change_taken_as_resolved": "7%"}, "dielectric constant κ": {"bar": "missed, with an error in a change of 37% (45% among films), against a bar of 15% and 90% for predicting no change", "least_change_taken_as_resolved": "45%"}, "Tauc gap": {"bar": "missed, with an error in a change of 23%, against a bar of 9% and 39% for predicting no change", "least_change_taken_as_resolved": "26%"}, "mean bond length": {"bar": "missed, with an error in a change of 2.7% among films, against a bar of 2% and 22% for predicting no change", "least_change_taken_as_resolved": "4%"}, "mean coordination number": {"bar": "missed, with an error in a change of 13% (15% among films), against a bar of 10% and 69% for predicting no change", "least_change_taken_as_resolved": "17%"}}}, "caution": "Some of these results are doubtful; see the notes after them.", "atoms_in_the_cell": {"Al": 8, "B": 13, "N": 27, "O": 32, "Si": 19, "Y": 2}, "density_g_per_cm3": 2.71, "youngs_modulus_gpa": 136.33, "mean_coordination": 3.81, "mean_bond_length_angstrom": 1.715, "formation_energy_ev_per_atom": -2.006, "bulk_modulus_gpa": 102.557, "shear_modulus_gpa": 53.318, "failures": [], "structure_from_the_learned_potential": {"cubic_cell_side_angstrom": 10.631, "positions_angstrom": {"Al": [[9.595, 5.777, 9.626], [1.107, 6.569, 6.738], [7.492, 0.685, 9.912], [3.112, 6.609, 1.777], [1.115, 10.405, 9.011], [5.839, 0.564, 7.122], [6.802, 4.963, 5.842], [6.66, 5.881, 1.205]], "B": [[3.907, 6.279, 8.858], [8.232, 5.913, 3.764], [3.111, 1.004, 7.434], [5.587, 10.55, 0.923], [4.592, 1.43, 0.206], [7.631, 9.172, 1.248], [4.097, 9.982, 5.188], [5.331, 8.213, 1.743], [1.46, 3.875, 7.597], [9.782, 9.152, 7.28], [2.23, 7.936, 9.006], [9.488, 7.869, 2.791], [6.642, 4.227, 3.505]], "N": [[4.216, 0.075, 0.506], [9.529, 8.526, 6.16], [8.819, 2.119, 10.18], [3.99, 8.112, 1.217], [10.054, 9.762, 8.46], [0.942, 3.469, 0.428], [8.173, 9.777, 0.074], [4.29, 1.531, 7.248], [4.818, 7.213, 5.379], [5.637, 4.84, 4.289], [4.516, 4.992, 9.171], [9.472, 4.345, 8.387], [8.844, 7.387, 9.224], [8.292, 3.689, 5.834], [5.7, 4.334, 1.018], [1.358, 6.037, 2.18], [5.907, 7.065, 2.44], [3.717, 2.56, 10.533], [7.709, 5.017, 2.808], [1.599, 6.815, 4.997], [6.202, 9.395, 1.517], [2.354, 9.183, 9.657], [6.76, 2.791, 3.65], [6.098, 1.251, 0.485], [9.566, 6.699, 3.74], [0.937, 1.145, 10.276], [7.648, 6.4, 5.052]], "O": [[4.349, 7.105, 7.846], [6.731, 1.409, 5.861], [6.811, 3.34, 8.982], [10.321, 0.113, 2.408], [3.037, 5.073, 0.74], [4.946, 9.598, 6.401], [0.782, 1.948, 4.063], [8.943, 1.362, 4.333], [5.557, 4.072, 6.759], [4.308, 0.492, 4.616], [1.765, 5.14, 7.471], [0.096, 8.387, 2.774], [0.503, 5.974, 10.319], [8.405, 4.761, 10.608], [2.713, 3.423, 5.095], [10.002, 5.898, 6.359], [1.881, 3.021, 8.522], [3.109, 9.082, 4.824], [0.37, 4.501, 4.156], [3.637, 6.553, 3.465], [2.021, 9.788, 1.682], [6.491, 6.869, 10.311], [6.883, 0.284, 8.396], [0.458, 3.391, 6.478], [1.505, 7.816, 7.846], [6.947, 5.703, 7.954], [1.958, 0.471, 7.594], [6.628, 8.138, 7.702], [2.865, 6.798, 9.544], [10.596, 8.946, 0.277], [9.72, 2.393, 1.942], [8.395, 8.276, 2.091]], "Si": [[5.251, 7.988, 6.837], [10.115, 1.456, 3.241], [3.156, 7.461, 4.786], [1.281, 5.094, 0.769], [7.742, 2.282, 4.955], [5.322, 6.457, 3.893], [9.583, 4.248, 6.727], [1.183, 3.295, 4.859], [0.69, 6.052, 3.711], [8.382, 3.573, 9.414], [2.012, 2.491, 10.092], [4.351, 4.198, 0.094], [9.123, 7.101, 5.479], [0.465, 9.535, 1.694], [7.192, 7.114, 8.883], [10.367, 2.189, 0.369], [5.858, 4.468, 8.283], [3.131, 9.415, 0.522], [9.357, 8.923, 9.828]], "Y": [[7.373, 2.924, 1.465], [4.688, 2.599, 5.136]]}}, "structure_relaxed_by_dft": {"cubic_cell_side_angstrom": 10.626, "positions_angstrom": {"Al": [[9.599, 5.741, 9.604], [1.108, 6.558, 6.738], [7.493, 0.663, 9.918], [3.097, 6.625, 1.772], [1.111, 10.409, 8.997], [5.839, 0.559, 7.101], [6.809, 4.951, 5.867], [6.625, 5.908, 1.255]], "B": [[3.898, 6.276, 8.861], [8.225, 5.925, 3.77], [3.107, 1.0, 7.414], [5.579, 10.552, 0.925], [4.595, 1.435, 0.202], [7.618, 9.163, 1.266], [4.11, 9.985, 5.165], [5.316, 8.231, 1.769], [1.495, 3.863, 7.575], [9.786, 9.143, 7.298], [2.218, 7.934, 9.008], [9.473, 7.908, 2.837], [6.643, 4.243, 3.501]], "N": [[4.208, 0.082, 0.49], [9.539, 8.516, 6.173], [8.828, 2.074, 10.178], [3.985, 8.116, 1.219], [10.044, 9.756, 8.484], [0.951, 3.462, 0.453], [8.162, 9.743, 0.079], [4.287, 1.519, 7.216], [4.795, 7.219, 5.386], [5.642, 4.844, 4.304], [4.517, 4.991, 9.177], [9.491, 4.296, 8.364], [8.851, 7.361, 9.205], [8.3, 3.668, 5.807], [5.672, 4.354, 1.064], [1.332, 6.084, 2.163], [5.891, 7.098, 2.482], [3.716, 2.567, 10.543], [7.699, 5.057, 2.787], [1.577, 6.832, 4.992], [6.191, 9.404, 1.533], [2.336, 9.18, 9.659], [6.783, 2.803, 3.628], [6.102, 1.259, 0.491], [9.568, 6.709, 3.744], [0.941, 1.15, 10.264], [7.659, 6.383, 5.076]], "O": [[4.336, 7.105, 7.847], [6.735, 1.387, 5.837], [6.818, 3.332, 8.996], [10.306, 0.195, 2.269], [3.027, 5.075, 0.763], [4.966, 9.6, 6.381], [0.775, 1.943, 4.037], [8.938, 1.32, 4.309], [5.564, 4.04, 6.765], [4.344, 0.484, 4.562], [1.806, 5.122, 7.418], [0.06, 8.493, 2.877], [0.511, 5.948, 10.285], [8.447, 4.707, 10.591], [2.727, 3.42, 5.04], [10.014, 5.871, 6.355], [1.892, 3.017, 8.519], [3.098, 9.092, 4.842], [0.379, 4.502, 4.126], [3.615, 6.555, 3.466], [2.01, 9.772, 1.685], [6.513, 6.857, 10.333], [6.864, 0.303, 8.399], [0.483, 3.37, 6.445], [1.486, 7.804, 7.847], [6.938, 5.692, 7.942], [1.947, 0.47, 7.577], [6.614, 8.135, 7.724], [2.857, 6.795, 9.548], [10.576, 8.861, 0.318], [9.706, 2.471, 1.954], [8.379, 8.271, 2.117]], "Si": [[5.243, 7.987, 6.844], [10.097, 1.473, 3.208], [3.137, 7.471, 4.793], [1.271, 5.097, 0.776], [7.742, 2.261, 4.926], [5.289, 6.452, 3.908], [9.592, 4.212, 6.705], [1.19, 3.291, 4.827], [0.685, 6.066, 3.705], [8.406, 3.524, 9.394], [2.016, 2.492, 10.095], [4.339, 4.207, 0.111], [9.13, 7.089, 5.502], [0.453, 9.532, 1.698], [7.194, 7.099, 8.891], [10.372, 2.186, 0.379], [5.853, 4.448, 8.29], [3.126, 9.419, 0.524], [9.356, 8.891, 9.837]], "Y": [[7.386, 2.967, 1.44], [4.702, 2.595, 5.1]]}}, "notes_on_the_results": {"known_limit": "Over the 6 cells of amorphous Si₄₃B₃₁Al₂₀Y₆ oxynitride with 45% N, 11 of the 79 B atoms have only two neighbours. The learned potential's fast quench often leaves such atoms, so boron's coordination here, and the properties that depend on it, needn't be a real glass's."}, "run_times": ["melt and quench on the learned potential PET-MAD-S 1.6 (with VASP's single points, to correct its pressure), 6 runs (101 to 103 atoms): 7,199 to 8,306 s each on 4 vCPUs (AMD EPYC).", "r²SCAN+rVV10 relaxation in VASP, 6 runs (101 to 103 atoms): 221 to 922 s each on 16 vCPUs (AMD EPYC, Intel Xeon).", "r²SCAN response to a field in VASP, 4 runs (101 to 103 atoms): 880 to 1,828 s each on 16 vCPUs (AMD EPYC).", "r²SCAN+rVV10 force constants in VASP, 4 runs (101 to 103 atoms): 406 to 502 s each on 16 vCPUs (AMD EPYC, Intel Xeon).", "r²SCAN+rVV10 elastic constants in VASP, 6 runs (101 to 103 atoms): 460 to 838 s each on 16 vCPUs (AMD EPYC, Intel Xeon).", "HSE06 levels in VASP, 4 runs (101 to 103 atoms): 104 to 136 s each on 16 vCPUs (AMD EPYC, Intel Xeon).", "r²SCAN optical spectrum in VASP, 4 runs (101 to 103 atoms): 310 to 420 s each on 16 vCPUs (AMD EPYC, Intel Xeon)."]}